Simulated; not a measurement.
{"material": "amorphous Al₆₁Ti₂₄Hf₁₅ oxide", "family": "amorphous high-κ oxides", "design": {"base": "Al", "second": "Ti", "second_percent": 24, "third": "Hf", "third_percent": 15, "fourth": null, "fourth_percent": 0, "nitrogen": 0}, "nominal_atomic_percent": {"Al": 22.63, "Hf": 5.57, "O": 62.89, "Ti": 8.91}, "method": "One cell of this glass, which learned potentials quenched from the melt and DFT then relaxed. One cell's values scatter about the glass's. Springs kept the hot anions from pairing. So fast a quench leaves more disorder than a real glass has, and the composition may really crystallise or unmix. VASP then calculated the cells in r²SCAN+rVV10 at one k-point, without spin. A cell counts as relaxed if no force is over 0.15 eV/Å. A learned potential proposes how the ions follow a strain or a field, and directions in which it slides are pinned. That can leave one cell's modulus a fifth too high. The moduli are Voigt's averages, an upper bound. Neighbours are counted within 1.32 times the cation's usual distance to its three nearest anions, and their means are over the cations. The mean bond length averages each kind of bond's median. The formation energy is from the elements' crystals and molecules, whose runs had their own cutoff and k-meshes, with no correction. The electrons' responses are plain r²SCAN's. The spectrum is of independent electrons on a finer mesh, with the empty bands raised by HSE06's shift. Tauc's line is fitted where α is 30,000 to 200,000 per cm, and no gap is given where it ends well below the cells' lowest transitions. The index is at 633 nm, from ε∞ in a finite field, with that spectrum's dispersion.", "check_against_measurements": {"summary": "Against measurements on dense films and bulk glasses of oxides and oxynitrides, this method's mean error, and its root-mean-square error in a change, were: density 1% low and 5% (45 cases); Young's modulus 18% low and 21% (29 cases); index 1% high and 3% (34 cases); dielectric constant κ 3% low and 37% (76 cases); Tauc gap 13% low and 23% (31 cases, and 1 with no value). Over amorphous materials of all sorts, they were 1% high and 2% for 50 bond lengths, and 1% high and 13% for 53 coordination numbers. No formation energy or thermal conductivity was compared.", "properties": {"density": {"bar": "met", "least_change_taken_as_resolved": "12%"}, "Young's modulus": {"bar": "missed, with an error in a change of 21% (23% among films), against a bar of 11% and 64% for predicting no change", "least_change_taken_as_resolved": "26%"}, "refractive index": {"bar": "missed, with an error in a change of 4.1% among films, against a bar of 3.5% and 19% for predicting no change", "least_change_taken_as_resolved": "7%"}, "dielectric constant κ": {"bar": "missed, with an error in a change of 37% (45% among films), against a bar of 15% and 90% for predicting no change", "least_change_taken_as_resolved": "57%"}, "Tauc gap": {"bar": "missed, with an error in a change of 23%, against a bar of 9% and 39% for predicting no change", "least_change_taken_as_resolved": "26%"}, "mean bond length": {"bar": "missed, with an error in a change of 2.7% among films, against a bar of 2% and 22% for predicting no change", "least_change_taken_as_resolved": "4%"}, "mean coordination number": {"bar": "missed, with an error in a change of 13% (15% among films), against a bar of 10% and 69% for predicting no change", "least_change_taken_as_resolved": "17%"}}}, "atoms_in_the_cell": {"Al": 22, "Hf": 5, "O": 61, "Ti": 9}, "density_g_per_cm3": 4.476, "youngs_modulus_gpa": 138.062, "mean_coordination": 5.194, "mean_bond_length_angstrom": 1.898, "formation_energy_ev_per_atom": -3.309, "static_dielectric_constant": 16.984, "refractive_index": 1.944, "tauc_gap_ev": 4.447, "bulk_modulus_gpa": 111.822, "shear_modulus_gpa": 53.338, "electronic_dielectric_constant": 3.658, "hse06_gap_between_levels_at_gamma_ev": 4.265, "failures": [], "structure_from_the_learned_potential": {"cubic_cell_side_angstrom": 10.239, "positions_angstrom": {"Al": [[8.893, 4.881, 1.61], [1.526, 5.127, 8.843], [8.806, 8.887, 0.614], [3.568, 3.867, 6.63], [10.231, 0.463, 9.148], [3.645, 7.92, 6.012], [3.303, 7.128, 0.494], [0.565, 8.005, 6.272], [8.277, 1.927, 0.283], [2.386, 7.485, 3.8], [1.692, 9.104, 1.003], [2.74, 2.001, 8.663], [10.077, 0.485, 6.265], [0.815, 3.165, 0.516], [7.04, 0.95, 5.02], [2.159, 3.499, 3.264], [6.349, 10.193, 10.111], [1.312, 5.157, 5.705], [1.029, 1.139, 3.469], [4.256, 5.069, 4.092], [2.206, 9.189, 8.24], [9.015, 3.164, 7.74]], "Hf": [[3.729, 4.025, 0.751], [3.345, 0.686, 5.322], [7.14, 6.406, 3.249], [9.014, 3.305, 4.513], [7.353, 7.662, 6.363]], "O": [[1.998, 0.19, 2.114], [4.51, 0.186, 3.467], [2.293, 5.008, 7.219], [2.368, 7.69, 2.009], [2.711, 8.525, 9.858], [5.804, 4.842, 3.107], [3.617, 9.813, 7.162], [7.745, 2.871, 9.028], [8.769, 1.379, 5.332], [7.596, 6.049, 1.255], [2.83, 8.965, 4.751], [9.841, 1.595, 7.707], [4.911, 4.293, 5.581], [4.031, 2.278, 9.86], [3.125, 2.205, 6.947], [5.798, 0.921, 8.64], [7.02, 2.501, 3.918], [5.718, 4.058, 0.403], [0.437, 9.458, 7.565], [1.263, 0.919, 5.284], [2.217, 7.762, 7.061], [7.759, 3.59, 6.486], [1.839, 3.41, 9.304], [9.985, 9.168, 5.197], [2.208, 2.801, 1.533], [5.324, 8.06, 6.486], [2.792, 1.877, 3.73], [6.764, 5.923, 5.402], [10.159, 4.124, 5.871], [9.203, 8.165, 2.231], [7.003, 6.143, 8.068], [3.7, 6.644, 4.69], [8.193, 3.258, 1.537], [2.564, 4.212, 4.877], [2.843, 5.586, 10.049], [8.705, 5.016, 3.403], [7.944, 7.787, 4.496], [8.493, 7.583, 9.671], [9.761, 0.464, 2.908], [1.081, 6.759, 4.9], [7.16, 10.065, 3.61], [6.586, 1.583, 0.791], [1.865, 0.578, 9.048], [0.214, 9.352, 0.166], [4.658, 2.645, 2.241], [8.306, 0.172, 9.841], [0.452, 2.91, 3.424], [4.725, 10.063, 1.032], [5.552, 7.692, 3.071], [10.035, 1.856, 0.134], [7.303, 9.719, 6.478], [9.334, 7.102, 6.865], [0.211, 4.735, 0.919], [5.023, 6.857, 0.445], [9.827, 4.56, 8.472], [6.095, 8.716, 8.922], [3.202, 4.861, 2.608], [0.743, 6.724, 8.977], [6.965, 8.877, 1.048], [5.404, 0.938, 5.812], [5.081, 3.885, 7.95]], "Ti": [[5.781, 9.331, 2.552], [3.703, 1.044, 2.029], [6.404, 4.745, 6.741], [6.411, 3.163, 2.31], [5.862, 2.797, 9.286], [5.592, 9.914, 7.295], [9.344, 6.377, 8.568], [8.961, 9.272, 3.62], [6.566, 7.174, 9.869]]}}, "structure_relaxed_by_dft": {"cubic_cell_side_angstrom": 10.238, "positions_angstrom": {"Al": [[8.899, 4.89, 1.61], [1.526, 5.123, 8.851], [8.794, 8.897, 0.619], [3.55, 3.866, 6.604], [10.227, 0.465, 9.142], [3.642, 7.923, 6.018], [3.296, 7.132, 0.501], [0.562, 7.995, 6.281], [8.281, 1.941, 0.267], [2.374, 7.474, 3.808], [1.687, 9.105, 1.007], [2.749, 1.999, 8.664], [10.083, 0.487, 6.262], [0.82, 3.158, 0.527], [7.035, 0.942, 5.018], [2.163, 3.497, 3.27], [6.347, 10.193, 10.099], [1.285, 5.133, 5.718], [1.031, 1.133, 3.466], [4.269, 5.081, 4.088], [2.201, 9.192, 8.243], [9.034, 3.184, 7.703]], "Hf": [[3.73, 4.024, 0.747], [3.341, 0.681, 5.314], [7.151, 6.416, 3.259], [8.992, 3.287, 4.501], [7.353, 7.65, 6.384]], "O": [[2.002, 0.189, 2.116], [4.511, 0.185, 3.461], [2.282, 5.002, 7.223], [2.359, 7.688, 2.015], [2.707, 8.527, 9.863], [5.808, 4.855, 3.107], [3.613, 9.805, 7.157], [7.756, 2.89, 9.012], [8.767, 1.364, 5.323], [7.593, 6.05, 1.246], [2.825, 8.959, 4.749], [9.837, 1.597, 7.699], [4.905, 4.288, 5.571], [4.04, 2.275, 9.864], [3.126, 2.204, 6.948], [5.807, 0.927, 8.63], [7.015, 2.495, 3.909], [5.72, 4.065, 0.4], [0.433, 9.461, 7.568], [1.269, 0.917, 5.281], [2.211, 7.766, 7.068], [7.743, 3.583, 6.464], [1.858, 3.411, 9.321], [9.998, 9.161, 5.2], [2.216, 2.794, 1.54], [5.324, 8.058, 6.485], [2.804, 1.881, 3.726], [6.758, 5.923, 5.4], [10.134, 4.084, 5.897], [9.168, 8.152, 2.239], [6.984, 6.143, 8.069], [3.701, 6.645, 4.693], [8.199, 3.264, 1.531], [2.549, 4.205, 4.888], [2.845, 5.59, 10.05], [8.699, 5.01, 3.401], [7.948, 7.784, 4.515], [8.487, 7.601, 9.659], [9.758, 0.454, 2.906], [1.075, 6.74, 4.912], [7.16, 10.06, 3.605], [6.588, 1.596, 0.775], [1.865, 0.582, 9.048], [0.207, 9.353, 0.175], [4.668, 2.645, 2.23], [8.302, 0.178, 9.836], [0.45, 2.907, 3.427], [4.729, 10.073, 1.019], [5.561, 7.701, 3.08], [10.037, 1.86, 0.123], [7.298, 9.71, 6.464], [9.334, 7.1, 6.884], [0.218, 4.73, 0.92], [5.016, 6.871, 0.44], [9.853, 4.567, 8.47], [6.098, 8.719, 8.909], [3.213, 4.849, 2.611], [0.754, 6.735, 9.0], [6.958, 8.881, 1.037], [5.404, 0.931, 5.807], [5.082, 3.885, 7.946]], "Ti": [[5.779, 9.339, 2.554], [3.706, 1.052, 2.017], [6.392, 4.738, 6.737], [6.412, 3.181, 2.297], [5.867, 2.794, 9.281], [5.588, 9.904, 7.291], [9.359, 6.381, 8.593], [8.962, 9.262, 3.633], [6.57, 7.167, 9.876]]}}, "run_times": ["melt and quench on the learned potential PET-MAD-S 1.6 (with VASP's single points, to correct its pressure), 6 runs (97 to 102 atoms): 4,084 to 8,357 s each on 4 vCPUs (AMD EPYC).", "r²SCAN+rVV10 relaxation in VASP, 6 runs (97 to 102 atoms): 232 to 506 s each on 16 vCPUs (AMD EPYC, Intel Xeon).", "r²SCAN response to a field in VASP, 4 runs (97 to 102 atoms): 499 to 1,028 s each on 16 vCPUs (AMD EPYC, Intel Xeon).", "r²SCAN+rVV10 force constants in VASP, 4 runs (97 to 102 atoms): 454 to 637 s each on 16 vCPUs (AMD EPYC, Intel Xeon).", "r²SCAN+rVV10 elastic constants in VASP, 6 runs (97 to 102 atoms): 626 to 4,300 s each on 16 vCPUs (AMD EPYC, Intel Xeon).", "HSE06 levels in VASP, 4 runs (97 to 102 atoms): 90 to 231 s each on 16 vCPUs (AMD EPYC, Intel Xeon).", "r²SCAN optical spectrum in VASP, 4 runs (97 to 102 atoms): 289 to 439 s each on 16 vCPUs (AMD EPYC, Intel Xeon)."]}